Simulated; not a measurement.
{"formula": "MgCd4S5", "space_group": "I-4", "property": "refractive index and optical absorption", "method": {"name": "r²SCAN+rVV10 by independent particles, moved to HSE06's gap, without excitons, local fields, phonons or spin–orbit coupling", "program": "dft", "known_error": "In our tests on 54 crystals with direct gaps over 1.2 eV, it missed the refractive index measured below the gap by 3% on average, while Abbe numbers were about a quarter too high, and absorption near the edge was often only half the measured."}, "notes": ["The onsets share the error of HSE06's gap. In our tests on 150 semiconductors to which it gave 1 to 4 eV, HSE06 missed the measured gap by 0.3 eV on average, and was up to about 1 eV too narrow in ionic ones.", "The remaining notes are on the crystal's structure and ground state.", "The gap in r²SCAN+rVV10 is typically 20 to 30% too narrow, by our tests."], "caution": "Some of these results are doubtful; see the notes after them.", "values": {"refractive_index_at_long_wavelengths": 2.22, "electronic_permittivity": 4.94, "refractive_index_at_589_nm": 2.35, "birefringence_at_long_wavelengths": 0.001, "birefringence_at_589_nm": 0.0, "abbe_number": null, "onset_of_direct_absorption_at_1_per_μm_eV": 2.6, "onset_above_band_gap_eV": 0.02, "onset_of_direct_absorption_at_10_per_μm_eV": 3.71, "direct_absorption_at_589_nm_per_μm": 0, "efficiency_of_an_ideal_solar_cell_0.5_μm_thick_by_direct_absorption_percent": 10.3}, "structure": {"cell": {"a": 9.181, "c": 5.81}, "sites": [["Mg", "2a", 0, 0, 0], ["Cd", "8g", 0.1005, 0.2981, 0.5008], ["S", "2c", 0, 0.5, 0.25], ["S", "8g", 0.0966, 0.8053, 0.7585]], "relaxed_in": "r²SCAN+rVV10", "starting_structure": "a calculated one, made by putting other elements into a structure from the Materials Project or the Crystallography Open Database and relaxing it with the learned potential PET-OMat"}, "ground_state": {"method": "r²SCAN+rVV10", "program": "dft", "energy_above_hull_meV_per_atom": 14, "magnetic_order": "none"}, "notes_on_the_results": {"notes": ["Every transition is moved up by 0.61 eV, which makes the least direct gap 2.59 eV, as in HSE06. That is also its band gap.", "The transition across r²SCAN+rVV10's least direct gap, at Γ, is allowed: its Kane energy 2|p|²/m is 8.53 eV, as a mean over polarisations (8.5 across c and 8.6 along c). That is summed over the 3 transitions within about 0.03 eV of the lowest.", "The polarisations' onsets lie close together: their spread, from where one reaches 1 per μm to where all do, is 0.01 eV.", "Up to 10 eV, the mean ε₂, smoothed, has peaks of 9.1 at 6.6 eV, 7.2 at 7.8 eV and 8.1 at 8.6 eV.", "The index rises by 0.1687 from 656 to 486 nm, for an Abbe number of 8.0, which doesn't count, since the crystal absorbs at or near those wavelengths.", "Sunlight (AM1.5G) offers 5.2 mA/cm² above the band gap of 2.59 eV, of which a film 500 nm thick on a mirror, with no reflection at its front, absorbs 4.9. With only the radiative loss of a perfect absorber with that gap, a film's efficiency would be 10.3%."]}, "run_times": {"this_property": ["HSE06 single point (10 atoms, 45 k-points): 12 s on 16 vCPUs (AMD EPYC).", "r²SCAN+rVV10 single point with independent-particle optics, 2 runs (10 atoms, 81 k-points): 31 s (1 k-point for the optics, 18 empty bands) and 2.7 min (46 empty bands) on 4 vCPUs (AMD EPYC).", "Together these used 16 vCPU-minutes."]}}